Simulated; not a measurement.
{"formula": "Fe3Ga", "space_group": "Fm-3m", "property": "magnetocrystalline anisotropy and orbital moments", "method": {"name": "r²SCAN with spin–orbit coupling, by second variation with a local stand-in for r²SCAN's exchange–correlation kernel in the spins' response", "program": "dft", "known_error": "We haven't tested its orbital moments against measurements."}, "notes": ["Orbital moments are means over a site's atoms, within atomic spheres, in second variation, and positive where parallel to the atom's spin.", "The finest k-mesh has 729 points, with 40 empty bands and a smearing of 0.1 eV.", "An element's sites are numbered as they come in the structure.", "The remaining notes are on the crystal's structure and ground state.", "A real form can lie above another if it is made at high pressure or temperature. DFT can also misrank two forms, as r²SCAN puts rutile above anatase, and hcp Co above bcc.", "r²SCAN puts the magnetic metals Cr, Fe and Co too low in energy beside many of their compounds, so one that has been made can seem unstable, most of all where that element is among its competing phases.", "r²SCAN can give a metal moments that are too large, or that the real one lacks, and can choose the wrong order."], "values": {"anisotropy_constant_MJ_per_m3": null, "spin_magnetisation_T": 1.85, "orbital_moments_μB": {"spins along a": {"Fe1": 0.039, "Fe2": 0.071}}}, "structure": {"cell": {"a": 5.794}, "sites": [["Fe", "4a", 0, 0, 0], ["Fe", "8c", 0.25, 0.25, 0.25], ["Ga", "4b", 0.5, 0.5, 0.5]], "relaxed_in": "r²SCAN", "starting_structure": "a calculated one from the Materials Project"}, "ground_state": {"method": "r²SCAN", "program": "dft", "energy_above_hull_meV_per_atom": 65, "magnetic_order": "ferromagnetic"}, "notes_on_the_results": {"notes": ["Spin–orbit coupling is added to the collinear state by second variation. In r²SCAN the spin moments within atomic spheres are Fe1 2.66, Fe2 2.72, Ga −0.08 μB.", "The crystal and its order are cubic, so to second order in the coupling no direction is favoured. The fourth-order constant that is left isn't calculated. In a metal it is usually some hundredths of a MJ/m³, but can be much more where an atom has a large orbital moment.", "The remaining notes are on the crystal's structure and ground state.", "The crystal lies 65 meV per atom above another structure of this formula, a measured one (COD 1525358) in space group Pm-3m."]}, "run_times": {"this_property": ["r²SCAN single point with force-theorem magnetic anisotropy (4 atoms, 9×9×9 k-mesh, spin-polarised): 18 s on 4 vCPUs (Intel Xeon)."]}}